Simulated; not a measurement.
{"formula": "Ba2Ag4Zn3In", "space_group": "P-4m2", "property": "optical response and colour of a metal", "method": {"name": "r²SCAN", "program": "dft", "known_error": "In our tests on 21 metals, its reflectance near 633 nm missed the measured one by 4 percentage points in the median, but by 19 to 28 in copper, TiN and AuAl₂, and in an earlier test by 38 in VN."}, "notes": ["The spectrum is that of independent particles, without local fields or spin–orbit coupling. The free electrons' damping isn't calculated, but taken as 0.1 eV. The transitions between bands are smeared by 0.1 eV, and their lifetimes, which would smooth peaks and dips, are left out.", "A reflectance is a flat surface's at normal incidence, and the colour is that of its mirror reflection in daylight. They and ε are means over polarisations. The film is free-standing and has that mean ε, and the sunlight is AM1.5G. The sphere is far smaller than the wavelength, and a value for a range is a mean over photon energy. The dip is the lowest clear local minimum from 390 to 750 nm, and its place is only rough.", "r²SCAN puts the filled d bands of Ag too high, so any transitions from them begin too low, in a true metal by some tenths of an eV.", "The lowest plasmon is taken as the first energy at which ε₁ rises through zero with an ε₂ under 2, or under 5 if that zero is sharp. The strongest peak of energy loss can lie far higher. Over 8 eV ε₁ often grazes zero, so the plasmon can be many eV wide, and another zero could have counted. Its energy hasn't been tested against measurement."], "structure": {"cell": {"a": 4.767, "c": 10.641}, "sites": [["Ba", "2g", 0, 0.5, 0.2411], ["Ag", "1a", 0, 0, 0], ["Ag", "1b", 0.5, 0.5, 0], ["Ag", "2g", 0, 0.5, 0.6363], ["Zn", "1c", 0.5, 0.5, 0.5], ["Zn", "2g", 0, 0.5, 0.8867], ["In", "1d", 0, 0, 0.5]], "relaxed_in": "r²SCAN", "starting_structure": "a calculated one from the Alexandria database"}, "values": {"unscreened_plasma_energy_of_free_electrons_eV": 4.13, "least_unscreened_plasma_energy_over_polarisations_eV": 3.47, "polarisation_of_plasmon_and_onset": "across c", "lowest_plasmon_eV": 8.29, "interband_onset_eV": null, "reflectance_percent": {"450 nm": 71, "550 nm": 76, "633 nm": 70, "650 nm": 69}, "permittivity_at_633_nm": {"ε1": -13, "ε2": 17}, "dip_in_reflectance": {"wavelength_nm": 650, "reflectance_percent": 69}, "interband_ε2": {"0.5 eV": 80, "0.75 eV": 53, "1 eV": 37, "1.25 eV": 30, "1.5 eV": 25, "2 eV": 17, "3 eV": 3.8, "5 eV": 4.0}, "plasmonic_quality_−ε1/ε2_at_633_nm": 0.78, "colour_CIELAB": {"L*": 89, "a*": -3, "b*": 3, "C*": 4}, "sunlight_absorbed_by_an_opaque_piece_percent": 27, "daylight_through_a_10_nm_film_percent": 31, "width_of_hyperbolic_range_eV": 0.0, "absorption_of_a_small_sphere_in_water_um2_per_um3": {"400 to 700 nm": 24, "700 to 1350 nm": 4.1}, "mean_interband_ε2_from_800_to_2500_nm": 42}, "ground_state": {"method": "r²SCAN", "program": "dft", "energy_above_hull_meV_per_atom": 67, "magnetic_order": "none"}, "notes_on_the_results": {"notes": ["The free electrons' plasma energy is 4.13 eV (4.4 across c and 3.5 along c). The plasmon is given for light polarised across c, where the crystal conducts best. That polarisation's ε₁ first rises through zero at 4.70 eV, but with an ε₂ of 3.3 that is too damped to count as a plasmon. With such a loss a zero counts only if its width is under a fifth of its energy, and this one's width is 3.33 eV. The lowest zero that is sharp, or has little loss, is the plasmon at 8.29 eV.", "Up to 8 eV, the mean ε₂ of the transitions between bands has a local peak of 4.6 at 5.3 eV. For light polarised across c, the ε₂ of the transitions between bands is already over 1 at 0.3 eV, the lowest energy that is looked at, so no onset is given. A clear window, in which it stays under 1 just above the plasmon, is looked for only where the plasmon lies under 5 eV.", "Between 0.5 and 5 eV, a small sphere of it in water absorbs with its most prominent peak at 3.40 eV, where its cross-section for each volume is 128 μm² per μm³ and ε is −3.5 + 2.4i for the polarisation that absorbs most. The sphere's plasmon needs ε₁ near −3.5 and a small ε₂.", "From 4.71 eV to 4.81 eV, ε₁ is negative for one polarisation and positive for another. But to count as hyperbolic it has to be larger in size than ε₂ in both, and no such range is 0.05 eV wide. Within that stretch it comes nearest at 4.78 eV, where ε is 0.08 + 3.4i across c and −0.11 + 3.5i along c."]}, "run_times": {"this_property": ["r²SCAN single point with independent-particle optics (10 atoms, 256 k-points, 128-point k-mesh for the optics, 153 bands, k·p interpolation between the k-points): 1.8 min on 4 vCPUs (AMD EPYC)."]}}